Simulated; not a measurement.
{"formula": "La14Ru3Pt6", "space_group": "P3m1", "property": "electric field gradients and quadrupole couplings", "method": {"name": "r²SCAN", "program": "dft", "known_error": "These runs use's own PAW data, which differ from the ground state's."}, "notes": ["The gradients are for atoms at rest. Vzz is the tensor's principal value of largest size. A coupling is the size of eQVzz/h, for the isotope's tabulated quadrupole moment Q (Stone, IAEA, INDC(NDS)-0833, 2021). A site's number counts its element's sites in the structure's order.", "Spin–orbit coupling is left out, which can move the gradients at and beside Pt. In our tests it moved some heavy elements' by next to nothing, and Bi's in Bi₂Se₃ by over half."], "caution": "Some of these results are doubtful; see the notes after them.", "values": {"sites": {"La1": {"Vzz_1e21_V_per_m2": 5.58, "asymmetry": 0.0, "isotope": "139La", "quadrupole_coupling_size_MHz": 27.8, "highest_NQR_line_MHz": 5.95}, "La2": {"Vzz_1e21_V_per_m2": 7.26, "asymmetry": 0.0, "isotope": "139La", "quadrupole_coupling_size_MHz": 36.2, "highest_NQR_line_MHz": 7.75}, "La3": {"Vzz_1e21_V_per_m2": 14.2, "asymmetry": 0.07, "isotope": "139La", "quadrupole_coupling_size_MHz": 70.7, "highest_NQR_line_MHz": 15.1}, "La4": {"Vzz_1e21_V_per_m2": 11.6, "asymmetry": 0.1, "isotope": "139La", "quadrupole_coupling_size_MHz": 57.6, "highest_NQR_line_MHz": 12.3}, "La5": {"Vzz_1e21_V_per_m2": 4.41, "asymmetry": 0.82, "isotope": "139La", "quadrupole_coupling_size_MHz": 21.9, "highest_NQR_line_MHz": 4.36}, "La6": {"Vzz_1e21_V_per_m2": 4.91, "asymmetry": 0.58, "isotope": "139La", "quadrupole_coupling_size_MHz": 24.5, "highest_NQR_line_MHz": 5.05}, "Ru1": {"Vzz_1e21_V_per_m2": 9.05, "asymmetry": 0.0, "isotope": "101Ru", "quadrupole_coupling_size_MHz": 101, "highest_NQR_line_MHz": 30.2}, "Ru2": {"Vzz_1e21_V_per_m2": 10.8, "asymmetry": 0.0, "isotope": "101Ru", "quadrupole_coupling_size_MHz": 120, "highest_NQR_line_MHz": 36.0}, "Ru3": {"Vzz_1e21_V_per_m2": 2.12, "asymmetry": 0.0, "isotope": "101Ru", "quadrupole_coupling_size_MHz": 23.6, "highest_NQR_line_MHz": 7.08}, "Pt1": {"Vzz_1e21_V_per_m2": -23.6, "asymmetry": 0.67, "Vzz_axis": "at right angles to c"}, "Pt2": {"Vzz_1e21_V_per_m2": -18.8, "asymmetry": 0.51, "Vzz_axis": "at right angles to c"}}}, "structure": {"cell": {"a": 10.243, "c": 7.255}, "sites": [["La", "1a", 0, 0, 0], ["La", "1b", "1/3", "2/3", 0.489], ["La", "3d", 0.1232, 0.8768, 0.4203], ["La", "3d", 0.2091, 0.7909, 0.9131], ["La", "3d", 0.5344, 0.4656, 0.2527], ["La", "3d", 0.7939, 0.2061, 0.7709], ["Ru", "1a", 0, 0, 0.6266], ["Ru", "1b", "1/3", "2/3", 0.1277], ["Ru", "1c", "2/3", "1/3", 0.0282], ["Pt", "3d", 0.4808, 0.5192, 0.6499], ["Pt", "3d", 0.8517, 0.1483, 0.1561]], "relaxed_in": "r²SCAN", "starting_structure": "a calculated one from the Alexandria database"}, "ground_state": {"method": "r²SCAN", "program": "dft", "energy_above_hull_meV_per_atom": 20, "magnetic_order": "none"}, "notes_on_the_results": {"notes": ["By Löwdin's projections in the DFT code, Pt1's d orbitals hold 8.99 electrons, and dxy + dx²−y² − (dxz + dyz)/2 − dz² is −0.03, with z along the axis of Vzz; Pt2's d orbitals hold 8.97 electrons, and dxy + dx²−y² − (dxz + dyz)/2 − dz² is −0.04, with z along the axis of Vzz. These counts move charge from anions to cations, so they compare only between sites with like neighbours, and to about 0.03 electron. A positive imbalance makes Vzz more positive, but uneven p orbitals, which aren't counted, often outweigh it.", "The gradient at Pt1 and Pt2 is what is left of large parts that cancel.", "At La1, La2, La3, La4, La5, La6, Ru1, Ru2 and Ru3, a coarser mesh of k-points may change the gradient by up to a quarter, or by 0.04 × 10²¹ V/m² where it is small.", "We haven't compared a gradient at Pt1 and Pt2 with measurement, so the known error doesn't cover it.", "Where the asymmetry is near 1, Vzz's sign and axis say little."]}, "run_times": {"this_property": ["r²SCAN single point with electric field gradients (23 atoms, 432 k-points): 2.2 min on 16 vCPUs (Intel Xeon).", "r²SCAN single point with electric field gradients on a coarser k-mesh as a check (23 atoms, 175 k-points): 2.8 min on 4 vCPUs (Intel Xeon).", "r²SCAN single point (23 atoms, 175 k-points): 1.8 min on 16 vCPUs (Intel Xeon).", "Together these used 76 vCPU-minutes."]}}